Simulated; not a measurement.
{"formula": "La2Am", "space_group": "R-3m", "property": "plasma frequency and Fermi velocity", "method": {"name": "r²SCAN", "program": "The DFT code and BoltzTraP2 26.3.1", "known_error": "In our tests on 28 metals, its plasma frequencies missed the measured ones by 13% in the median and were mostly too high, most of all in the magnets Fe and FeSn, at 1.7 and 2.6 times the measured."}, "notes": ["BoltzTraP2 interpolated the bands from 266 irreducible k-points. The sums over the Fermi surface are at 300 K, without spin–orbit coupling. The plasma frequency is Drude's, unscreened. All electrons are taken to have one mean free path λ, which isn't calculated. Correlations that make electrons heavier are left out.", "In reality an actinide's 5f bands are much changed by spin–orbit coupling and by correlation, which are left out, so these figures are only a rough guide wherever those bands reach the Fermi level.", "These are the figures of the magnetic order that is given, and can change much with that order.", "The remaining notes are on the crystal's structure and ground state.", "Nearly all the compounds of Am from which the hull is built are copies of like elements' compounds, so a missing competing phase is likelier than usual.", "A partly filled 5f shell has several states in r²SCAN, and a calculation can end in one that is up to 0.1 eV per atom above the lowest, with another gap and another ranking of the magnetic orders. In our tests, r²SCAN's volumes for metals with moments on americium ran from 4 to 15% too large. In our tests against measurement, r²SCAN bound trivalent americium too weakly, by about 0.8 eV for each Am atom, and tetravalent by 0.4. So it can make americium divalent where it really isn't.", "The ground state's moments on americium are the spins alone, without the orbital moments that spin–orbit coupling brings. In trivalent americium, the usual kind, the orbital moment cancels the spin, so americium may really have no moment.", "DFT can miss strong correlation in the 5f bands of americium, so the real states at the Fermi level may be quite different.", "r²SCAN can give a metal moments that are too large, or that the real one lacks, and can choose the wrong order."], "values": {"plasma_frequency_eV": 2.92, "rms_fermi_velocity_1e5_m_per_s": 3.69, "resistivity_times_mean_free_path_1e-16_ohm_m2": 22.9, "lowest_plasma_frequency_eV": 2.9, "highest_plasma_frequency_eV": 2.96, "resistivity_times_mean_free_path_along_best_axis_1e-16_ohm_m2": 22.5, "resistivity_times_mean_free_path_along_worst_axis_1e-16_ohm_m2": 23.8, "spin_polarisation_of_current_percent": -26}, "structure": {"cell": {"a": 3.774, "c": 53.931}, "sites": [["La", "6c", 0, 0, 0.1379], ["La", "6c", 0, 0, 0.3052], ["Am", "6c", 0, 0, 0.4165]], "relaxed_in": "r²SCAN", "starting_structure": "a guess, made by putting other elements into another crystal's structure, with its cell estimated from like compounds, by learned potentials and a fit to DFT's volumes"}, "ground_state": {"method": "r²SCAN", "program": "dft", "energy_above_hull_meV_per_atom": 23, "magnetic_order": "ferromagnetic"}, "notes_on_the_results": {"notes": ["The plasma frequency is 2.90 eV in the ab plane and 2.96 along c, with a root mean square of 2.92.", "The resistivity times λ is 22.5 × 10⁻¹⁶ Ω m² in the ab plane and 23.8 along c, with a harmonic mean of 22.9.", "The mean plasma frequency is 1.78 eV for the majority spin and 2.32 eV for the minority spin, which add in squares. In these sums the two spins have 0.48 and 0.41 states per eV and atom, with root-mean-square velocities of 3.06 and 4.32 × 10⁵ m/s. With one relaxation time, the current's spin polarisation is 26%, in favour of the minority spin.", "The remaining notes are on the crystal's structure and ground state.", "The crystal lies 23 meV per atom above another structure of this formula, one built by analogy with a form of La₂Nd, in space group I4/mmm."]}, "run_times": {"this_property": ["r²SCAN single point with band energies, 5 runs (6 atoms, 484 k-points, spin-polarised): from 15 s (bands at 40 k-points) to 33 s (bands at 266 k-points) on 16 vCPUs (AMD EPYC), summing to 2.1 min.", "BoltzTraP2, band interpolation and Boltzmann transport, 3 runs (6 atoms): from 6 s (15 bands, 40 irreducible k-points) to 7 s (17 bands, 266 irreducible k-points) on 4 vCPUs (AMD EPYC), summing to 19 s.", "Together these used 35 vCPU-minutes."]}}